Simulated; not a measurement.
{"formula": "TiV(PO4)2", "space_group": "P1", "property": "magnetic ground state among collinear orders", "method": {"name": "r²SCAN+U (U = 1.4 eV on Ti and 1 eV on V)", "program": "dft", "known_error": "On oxides and halides with a U in our tests, it told rightly whether a magnet has a net moment or is an antiferromagnet in 158 of 184, missed measured ordered moments by 0.3 μB on average, and gave an order to 10 of 11 that really have none. Its competing phases and elements may have used any of our builds. Put on one zero, their energies agreed within 0.13 meV per atom in nine of ten, but about one magnetic run in fifty ended in another state."}, "notes": ["The moments are spins alone, and a site's is that within a sphere whose radius is about 0.4 of its atom's shortest bond.", "A label such as Ti2 counts that element's sites, in the structure's order.", "In our tests on oxides, the gap in r²SCAN with a U missed measured ones by 0.5 eV on average, and was about as often too wide as too narrow.", "With a U, an order of the d orbitals can distort a crystal far more than it really does."], "caution": "Some of these results are doubtful; see the notes after them.", "values": {"magnetic_order": "ferrimagnetic", "kind_of_order_is_decided_in_this_method": false, "net_moment_μB_per_formula_unit": 1.0, "magnetisation_T": 0.079, "site_moments_μB": {"Ti2": 0.66, "Ti1": 0.05, "V3": 2.31, "V2": 1.51, "V1": -2.3}, "list_of_orders": [{"order": "spins opposed in all of the V1–V2 pairs at 2.95 Å, half of the V2–V3 pairs at 4.98 Å and 1/3 of the Ti2–V3 pairs at 4.98 Å", "energy_meV_per_magnetic_atom": -28}, {"order": "spins opposed in all of the V1–V2 pairs at 2.95 Å, none of the V2–V3 pairs at 4.98 Å and 1/3 of the Ti2–V3 pairs at 4.98 Å", "energy_meV_per_magnetic_atom": -28}, {"order": "spins opposed in all of the V1–V2 pairs at 2.95 Å, none of the V2–V3 pairs at 4.98 Å and 2/3 of the Ti2–V3 pairs at 4.98 Å", "energy_meV_per_magnetic_atom": -28}, {"order": "the ground state's order (spins opposed in all of the V1–V2 pairs at 2.95 Å, none of the V2–V3 pairs at 4.98 Å and none of the Ti2–V3 pairs at 4.98 Å)", "energy_meV_per_magnetic_atom": -27}, {"order": "parallel spins", "energy_meV_per_magnetic_atom": 0}]}, "structure": {"cell": {"a": 8.48, "b": 8.491, "c": 8.504, "alpha": 60.74, "beta": 60.89, "gamma": 60.86}, "sites": [["Ti", "1a", 0, 0, 0], ["Ti", "1a", 0.2125, 0.2138, 0.2124], ["Ti", "1a", 0.7085, 0.7093, 0.7087], ["V", "1a", 0.3535, 0.3537, 0.3524], ["V", "1a", 0.4955, 0.4934, 0.4932], ["V", "1a", 0.8545, 0.8544, 0.8542], ["P", "1a", 0.1049, 0.8109, 0.4009], ["P", "1a", 0.3084, 0.6076, 0.8925], ["P", "1a", 0.4011, 0.1051, 0.8105], ["P", "1a", 0.6066, 0.8928, 0.3087], ["P", "1a", 0.8102, 0.401, 0.1034], ["P", "1a", 0.8927, 0.3095, 0.6066], ["O", "1a", 0.0343, 0.8645, 0.2394], ["O", "1a", 0.0871, 0.303, 0.4482], ["O", "1a", 0.1121, 0.7696, 0.9168], ["O", "1a", 0.1683, 0.9654, 0.3676], ["O", "1a", 0.2397, 0.0351, 0.8624], ["O", "1a", 0.2632, 0.616, 0.4068], ["O", "1a", 0.3018, 0.4489, 0.0876], ["O", "1a", 0.3422, 0.5482, 0.7364], ["O", "1a", 0.3682, 0.1678, 0.9648], ["O", "1a", 0.4081, 0.2636, 0.6151], ["O", "1a", 0.4481, 0.0874, 0.3021], ["O", "1a", 0.4682, 0.6795, 0.8425], ["O", "1a", 0.5463, 0.7358, 0.3423], ["O", "1a", 0.5967, 0.9427, 0.7886], ["O", "1a", 0.6155, 0.4066, 0.2601], ["O", "1a", 0.6788, 0.8417, 0.468], ["O", "1a", 0.7369, 0.3446, 0.5434], ["O", "1a", 0.7686, 0.9157, 0.1131], ["O", "1a", 0.7901, 0.5967, 0.9405], ["O", "1a", 0.8416, 0.4689, 0.6782], ["O", "1a", 0.8644, 0.2401, 0.0321], ["O", "1a", 0.9142, 0.1137, 0.7687], ["O", "1a", 0.9422, 0.7898, 0.5958], ["O", "1a", 0.9648, 0.368, 0.1669]], "relaxed_in": "r²SCAN+U (U = 1.4 eV on Ti and 1 eV on V)", "starting_structure": "a calculated one from the Materials Project"}, "ground_state": {"method": "r²SCAN+U", "program": "dft", "energy_above_hull_meV_per_atom": 10}, "notes_on_the_results": {"notes": ["By their coarse meshes of k-points, the list's energies can be several meV off.", "The crystal's structure is within 0.1 Å of space group R3.", "The crystal's relaxation began in space group R3 with 36 atoms in the primitive cell, and didn't keep that symmetry.", "The magnetic order is undecided, since the lowest states are too close to rank with confidence. One of them has opposed spins and no net moment, and the values are for another. Spins are opposed in all of the Ti2–V1 pairs at 2.90 Å and in all of the V1–V2 pairs at 2.91 Å.", "No state is clearly lower than this one, of those found from 65 collinear starts. The list's distances and energies, per magnetic atom, are from rougher runs with fewer k-points, on the structure relaxed from parallel spins. With the two compared states relaxed and with the full k-points, this state lies 33 meV per magnetic atom below parallel spins. The list leaves out further states, from −28 up. The atoms that count as magnetic here are 1/3 of the Ti and all of the V.", "The electrons with a U may settle in several states, and this is the lowest that a search found in this cell. The orbitals with a U have less symmetry than the starting structure, and the atoms were free to follow. A run that starts from free atoms' orbitals, with high parallel spins, ends instead in a metal. That lies 7 meV per atom above the lowest state that a search of the orbitals finds, with both on a starting guess that a learned potential had relaxed and DFT hadn't."]}}